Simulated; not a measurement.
{"material": "LaPt₅ on 3C-SiC(001)", "family": "contacts to silicon carbide", "design": {"semiconductor": "3C-SiC", "face": "(001)", "contact": "LaPt5"}, "name": "LaPt₅ on 3C-SiC(001)", "semiconductor": "3C-SiC", "semiconductor_face": "(001)", "contact": "LaPt5", "contact_structure": "relaxed from COD 1523073", "contact_space_group": "P6/mmm", "spin": "none, so any magnetic order is left out", "terminating_element": null, "segregated_element": null, "method": "Periodic cells of alternating semiconductor and contact, each with two interfaces and its own orientation of the contact, which takes the strain. The learned potential PET-MAD chose each cell's endings and arrangement. Our DFT code then relaxed all but the semiconductor's middle in r²SCAN (PAW, 480 eV). A barrier joins r²SCAN's Fermi level to the bulk's HSE06 band edges through the electrostatic potential in that middle, with spin–orbit coupling in the valence edge. It and the interface energy are means of the cell's two interfaces. The interface energy is against the bulk semiconductor and the strained contact, whose strain energy is the learned potential's, at the chemical potentials given, which are in the middle of any range that is left free, and against the pure element for any added atoms. That with no reservoir has each cell at the potentials that favour it least, of those that the two crystals allow. A relaxation has settled once its forces are under 0.12 eV/Å and the next step promises under 0.03 eV, or once they are under 0.35 eV/Å and two steps have gained under 0.03 eV.", "check_against_measurements": {"summary": "This method failed its comparison with measurements on such contacts. Against 8 published barriers of cleanly laid or reacted contacts on bare 6H-SiC, it was 0.39 eV off (root mean square), and 0.18 eV too high on average. Seven more, on oxygen-covered 3C-SiC, were 0.71 eV too low. Over all 15, the difference between two contacts was 0.51 eV off, which is worse than the 0.41 eV of predicting none, and had the right sign in only 12 of 23 pairs that differ by 0.2 eV or more. Most compounds, and interface energies, are unchecked. The calculated gaps are 0.11 to 0.14 eV under the measured ones in Hara's thesis (Kyoto University). So these values are this method's, and aren't known to be a real contact's.", "properties": {}}, "notes": ["every interface is clean and at 0 K; the search lets the outer 3 to 4 Å of each crystal mix, which for a reactive metal can take up most or all of the contact, as that may be only 11 Å thick", "the search is short and can miss the lowest arrangement, and the barriers have no image lowering or band bending", "the k-mesh is shifted to leave out the zone's centre, so states at a band's very edge aren't sampled; a negative barrier means that the Fermi level lies in the band, and its size is rough", "VASP supplied the band edges' small steps from the k-mesh to the true extrema, and the spin–orbit shift"], "electron_barrier_eV": 0.66, "hole_barrier_eV": 1.57, "hse06_band_gap_eV": 2.22, "interface_energy_J_per_m2": 0.77, "interface_energy_with_no_reservoir_J_per_m2": 1.2, "values_are": "means over the cells", "cells_without_a_result": 0, "barrier_standard_error_eV": 0.19, "barrier_standard_error_is": "from the 0.27 eV by which such a contact's cells usually scatter", "chemical_potentials_against_the_elements_eV": {"Si": -0.36, "C": -0.36, "La": -2.51, "Pt": -0.5}, "cells": [{"contact_face": "(10-10)", "contact_strains_percent": [-1.4, -5.9], "area_angstrom2": 66.3, "formula": "C63La9Pt48Si70", "electron_barrier_eV": 0.57, "hole_barrier_eV": 1.65, "interface_energy_J_per_m2": 0.77, "k_mesh": [4, 4, 1], "largest_force_eV_per_angstrom": 0.073, "relaxation_settled": true, "thickest_mixed_layer_angstrom": 0.0, "contact_atoms": 57, "contact_atoms_over_3.6_angstrom_from_the_semiconductors": 42, "structure_from_the_learned_potential": {"lattice_angstrom": [[3.079, 6.157, 0.0], [-9.236, 3.079, 0.0], [0.505, 0.5, 37.59]], "species": ["La", "La", "La", "Pt", "Pt", "Pt", "Pt", "Pt", "Pt", "Pt", "Pt", "Pt", "Pt", "Si", "Si", "Si", "Si", "Si", "Si", "Si", "C", "C", "C", "C", "C", "C", "C", "Si", "Si", "Si", "Si", "Si", "Si", "Si", "C", "C", "C", "C", "C", "C", "C", "Si", "Si", "Si", "Si", "Si", "Si", "Si", "C", "C", "C", "C", "C", "C", "C", "Si", "Si", "Si", "Si", "Si", "Si", "Si", "C", "C", "C", "C", "C", "C", "C", "Si", "Si", "Si", "Si", "Si", "Si", "Si", "C", "C", "C", "C", "C", "C", "C", "Si", "Si", "Si", "Si", "Si", "Si", "Si", "C", "C", "C", "C", "C", "C", "C", "Si", "Si", "Si", "Si", "Si", "Si", "Si", "C", "C", "C", "C", "C", "C", "C", "Si", "Si", "Si", "Si", "Si", "Si", "Si", "C", "C", "C", "C", "C", "C", "C", "Si", "Si", "Si", "Si", "Si", "Si", "Si", "C", "C", "C", "C", "C", "C", "C", "Si", "Si", "Si", "Si", "Si", "Si", "Si", "Pt", "Pt", "Pt", "Pt", "Pt", "Pt", "Pt", "Pt", "Pt", "Pt", "Pt", "La", "La", "La", "Pt", "Pt", "Pt", "Pt", "Pt", "Pt", "Pt", "Pt", "Pt", "Pt", "Pt", "Pt", "La", "La", "La", "Pt", "Pt", "Pt", "Pt", "Pt", "Pt", "Pt", "Pt", "Pt", "Pt", "Pt", "Pt", "Pt", "Pt", "Pt"], "cartesian_positions_angstrom": [[-4.615, 6.174, -14.522], [-0.591, 7.038, -14.362], [0.604, 2.233, -14.34], [-6.16, 3.082, -14.315], [1.975, 5.343, -14.231], [-1.967, 3.901, -14.211], [0.012, 4.645, -12.212], [-3.116, 7.827, -12.08], [-6.115, 4.497, -12.08], [-6.202, 7.395, -12.023], [-3.03, 4.934, -12.017], [-0.069, 0.834, -11.992], [-3.023, 2.249, -11.99], [-7.716, 4.585, -10.407], [-4.605, 1.579, -10.399], [-1.542, 1.546, -10.384], [-1.454, 4.653, -10.379], [1.461, 4.596, -10.374], [-4.627, 7.649, -10.34], [-4.61, 4.675, -10.34], [1.511, 3.055, -9.28], [-1.513, 6.19, -9.276], [-1.522, 3.097, -9.28], [1.523, 6.151, -9.277], [-7.693, 3.063, -9.26], [-4.622, 3.104, -9.258], [-4.619, 6.162, -9.201], [-3.074, 3.093, -8.181], [-6.16, 9.231, -8.181], [-6.158, 3.082, -8.171], [-6.178, 6.153, -8.166], [-3.06, 6.169, -8.165], [0.003, 6.169, -8.167], [-0.003, 3.076, -8.168], [-3.073, 1.552, -7.086], [-0.006, 1.535, -7.086], [-6.171, 7.698, -7.085], [-3.066, 4.624, -7.084], [-0.0, 4.622, -7.085], [-6.166, 4.618, -7.079], [-3.071, 7.703, -7.078], [-4.617, 4.622, -5.994], [-4.62, 7.697, -5.994], [-4.613, 1.546, -5.989], [-7.701, 4.616, -5.989], [-1.539, 1.542, -5.988], [-1.536, 4.62, -5.987], [1.536, 4.62, -5.987], [-1.538, 3.08, -4.899], [-1.538, 6.161, -4.901], [-7.699, 6.157, -4.9], [1.538, 6.159, -4.9], [-4.616, 3.083, -4.901], [-4.618, 6.159, -4.904], [-7.699, 3.078, -4.902], [0.0, 0.0, -3.81], [0.0, 3.079, -3.81], [-6.157, 3.079, -3.81], [-6.157, 6.157, -3.81], [0.0, 6.157, -3.81], [-3.079, 3.079, -3.81], [-3.079, 6.157, -3.81], [0.0, 1.539, -2.721], [0.0, 4.618, -2.721], [-6.157, 4.618, -2.721], [-6.157, 7.696, -2.721], [-3.079, 1.539, -2.721], [-3.079, 4.618, -2.721], [-3.079, 7.696, -2.721], [-4.618, 7.696, -1.633], [-7.696, 4.618, -1.633], [-4.618, 1.539, -1.633], [-4.618, 4.618, -1.633], [1.539, 4.618, -1.633], [-1.539, 1.539, -1.633], [-1.539, 4.618, -1.633], [-7.696, 3.079, -0.544], [-7.696, 6.157, -0.544], [-4.618, 3.079, -0.544], [-4.618, 6.157, -0.544], [1.539, 6.157, -0.544], [-1.539, 3.079, -0.544], [-1.539, 6.157, -0.544], [-3.079, 6.157, 0.544], [-6.157, 3.079, 0.544], [0.0, 6.157, 0.544], [-3.079, 3.079, 0.544], [-6.157, 6.157, 0.544], [0.0, 0.0, 0.544], [0.0, 3.079, 0.544], [-3.079, 7.696, 1.633], [-6.157, 4.618, 1.633], [-3.079, 1.539, 1.633], [-3.079, 4.618, 1.633], [-6.157, 7.696, 1.633], [0.0, 1.539, 1.633], [0.0, 4.618, 1.633], [-1.539, 4.618, 2.721], [-4.618, 1.539, 2.721], [1.539, 4.618, 2.721], [-1.539, 1.539, 2.721], [-4.618, 4.618, 2.721], [-4.618, 7.696, 2.721], [-7.696, 4.618, 2.721], [-1.539, 6.157, 3.81], [-4.618, 3.079, 3.81], [1.539, 6.157, 3.81], [-1.539, 3.079, 3.81], [-4.618, 6.157, 3.81], [-7.696, 3.079, 3.81], [1.539, 3.079, 3.81], [0.002, 3.068, 4.896], [0.003, 6.153, 4.896], [-6.157, 6.155, 4.901], [0.001, -0.009, 4.903], [-3.081, 3.078, 4.896], [-3.08, 6.164, 4.896], [-6.157, 3.084, 4.903], [-3.086, 4.624, 5.98], [0.008, 4.607, 5.979], [-3.079, 1.537, 5.988], [0.003, 1.527, 5.996], [-3.081, 7.704, 5.996], [-6.166, 4.623, 6.004], [-6.148, 7.687, 6.003], [-1.538, 4.613, 7.047], [-4.615, 1.537, 7.075], [-1.541, 1.534, 7.075], [-4.618, 4.647, 7.08], [1.54, 4.579, 7.079], [-4.608, 7.701, 7.102], [-7.705, 4.605, 7.103], [-1.538, 6.135, 8.142], [-1.539, 3.09, 8.144], [-4.622, 3.094, 8.145], [1.545, 6.131, 8.144], [-4.601, 6.183, 8.2], [1.522, 3.043, 8.201], [-7.695, 3.074, 8.236], [-3.08, 3.201, 9.216], [0.004, 6.026, 9.215], [-6.122, 3.129, 9.295], [-6.188, 9.174, 9.292], [-6.156, 6.152, 9.308], [-3.043, 6.152, 9.314], [-0.033, 3.076, 9.318], [-3.074, 1.533, 10.761], [-0.436, 1.488, 10.973], [-2.635, 7.731, 10.974], [-6.576, 7.669, 11.005], [-5.75, 4.634, 11.009], [-2.937, 4.607, 11.049], [-0.15, 4.624, 11.051], [-7.698, 3.058, 11.924], [-1.548, 4.617, 13.357], [-5.51, 3.379, 13.368], [2.419, 5.838, 13.366], [-4.169, 6.55, 13.462], [1.08, 2.67, 13.454], [-3.084, 1.53, 13.661], [-3.599, 4.109, 15.018], [0.504, 5.114, 15.02], [-7.699, 3.076, 14.873], [-5.425, 2.304, 15.942], [-1.293, 3.315, 15.855], [-6.39, 7.423, 15.783], [-1.804, 5.889, 15.875], [-0.735, 0.743, 15.953], [-5.93, 4.857, 15.837], [-4.122, 6.641, 16.748], [-3.08, 1.531, 16.78], [1.024, 2.601, 16.73], [-7.701, 3.094, 18.314], [-3.603, 4.095, 18.37], [0.522, 5.127, 18.379], [-2.057, 7.128, 18.352], [-1.019, 2.074, 18.358], [-6.18, 6.167, 18.334], [-4.12, 6.68, 19.91], [-3.106, 1.541, 19.96], [1.045, 2.553, 19.98], [-5.857, 4.868, 20.804], [-1.836, 5.875, 20.851], [-0.778, 0.752, 20.766], [-5.434, 2.298, 20.812], [-1.288, 3.322, 20.808], [-6.397, 7.44, 20.872], [-7.732, 3.149, 21.761], [-3.57, 4.038, 21.784], [0.501, 5.132, 21.685]]}, "structure_relaxed_in_r2scan": {"lattice_angstrom": [[3.079, 6.157, 0.0], [-9.236, 3.079, 0.0], [0.513, 0.502, 37.549]], "species": ["La", "La", "La", "Pt", "Pt", "Pt", "Pt", "Pt", "Pt", "Pt", "Pt", "Pt", "Pt", "Si", "Si", "Si", "Si", "Si", "Si", "Si", "C", "C", "C", "C", "C", "C", "C", "Si", "Si", "Si", "Si", "Si", "Si", "Si", "C", "C", "C", "C", "C", "C", "C", "Si", "Si", "Si", "Si", "Si", "Si", "Si", "C", "C", "C", "C", "C", "C", "C", "Si", "Si", "Si", "Si", "Si", "Si", "Si", "C", "C", "C", "C", "C", "C", "C", "Si", "Si", "Si", "Si", "Si", "Si", "Si", "C", "C", "C", "C", "C", "C", "C", "Si", "Si", "Si", "Si", "Si", "Si", "Si", "C", "C", "C", "C", "C", "C", "C", "Si", "Si", "Si", "Si", "Si", "Si", "Si", "C", "C", "C", "C", "C", "C", "C", "Si", "Si", "Si", "Si", "Si", "Si", "Si", "C", "C", "C", "C", "C", "C", "C", "Si", "Si", "Si", "Si", "Si", "Si", "Si", "C", "C", "C", "C", "C", "C", "C", "Si", "Si", "Si", "Si", "Si", "Si", "Si", "Pt", "Pt", "Pt", "Pt", "Pt", "Pt", "Pt", "Pt", "Pt", "Pt", "Pt", "La", "La", "La", "Pt", "Pt", "Pt", "Pt", "Pt", "Pt", "Pt", "Pt", "Pt", "Pt", "Pt", "Pt", "La", "La", "La", "Pt", "Pt", "Pt", "Pt", "Pt", "Pt", "Pt", "Pt", "Pt", "Pt", "Pt", "Pt", "Pt", "Pt", "Pt"], "cartesian_positions_angstrom": [[-4.626, 6.167, -14.564], [-0.538, 7.049, -14.274], [0.537, 2.195, -14.285], [-6.171, 3.086, -14.307], [2.004, 5.22, -14.211], [-2.003, 4.014, -14.188], [0.016, 4.622, -12.206], [-3.11, 7.871, -12.064], [-6.129, 4.455, -12.064], [-6.232, 7.258, -11.999], [-3.006, 5.077, -11.989], [-0.052, 0.694, -11.953], [-3.029, 2.398, -11.948], [-7.728, 4.589, -10.393], [-4.588, 1.57, -10.394], [-1.54, 1.541, -10.412], [-1.436, 4.639, -10.36], [1.444, 4.596, -10.351], [-4.624, 7.644, -10.342], [-4.616, 4.67, -10.341], [1.509, 3.052, -9.265], [-1.508, 6.184, -9.269], [-1.521, 3.084, -9.276], [1.522, 6.154, -9.274], [-7.698, 3.056, -9.259], [-4.617, 3.102, -9.259], [-4.618, 6.158, -9.198], [-3.07, 3.087, -8.181], [-6.165, 9.23, -8.18], [-6.157, 3.079, -8.172], [-6.175, 6.152, -8.162], [-3.059, 6.163, -8.164], [0.004, 6.167, -8.158], [-0.005, 3.071, -8.157], [-3.072, 1.55, -7.079], [-0.006, 1.531, -7.078], [-6.17, 7.697, -7.082], [-3.065, 4.619, -7.081], [0.001, 4.619, -7.076], [-6.167, 4.614, -7.077], [-3.069, 7.7, -7.078], [-4.616, 4.619, -5.996], [-4.619, 7.696, -5.996], [-4.614, 1.544, -5.988], [-7.7, 4.614, -5.987], [-1.539, 1.54, -5.985], [-1.536, 4.618, -5.985], [1.537, 4.619, -5.984], [-1.538, 3.078, -4.897], [-1.538, 6.159, -4.9], [-7.698, 6.156, -4.9], [1.538, 6.158, -4.897], [-4.616, 3.082, -4.901], [-4.618, 6.157, -4.904], [-7.698, 3.076, -4.901], [0.0, 0.0, -3.81], [0.0, 3.079, -3.81], [-6.157, 3.079, -3.81], [-6.157, 6.157, -3.81], [0.0, 6.157, -3.81], [-3.079, 3.079, -3.81], [-3.079, 6.157, -3.81], [0.0, 1.539, -2.721], [0.0, 4.618, -2.721], [-6.157, 4.618, -2.721], [-6.157, 7.696, -2.721], [-3.079, 1.539, -2.721], [-3.079, 4.618, -2.721], [-3.079, 7.696, -2.721], [-4.618, 7.696, -1.633], [-7.696, 4.618, -1.633], [-4.618, 1.539, -1.633], [-4.618, 4.618, -1.633], [1.539, 4.618, -1.633], [-1.539, 1.539, -1.633], [-1.539, 4.618, -1.633], [-7.696, 3.079, -0.544], [-7.696, 6.157, -0.544], [-4.618, 3.079, -0.544], [-4.618, 6.157, -0.544], [1.539, 6.157, -0.544], [-1.539, 3.079, -0.544], [-1.539, 6.157, -0.544], [-3.079, 6.157, 0.544], [-6.157, 3.079, 0.544], [0.0, 6.157, 0.544], [-3.079, 3.079, 0.544], [-6.157, 6.157, 0.544], [0.0, 0.0, 0.544], [0.0, 3.079, 0.544], [-3.079, 7.696, 1.633], [-6.157, 4.618, 1.633], [-3.079, 1.539, 1.633], [-3.079, 4.618, 1.633], [-6.157, 7.696, 1.633], [0.0, 1.539, 1.633], [0.0, 4.618, 1.633], [-1.539, 4.618, 2.721], [-4.618, 1.539, 2.721], [1.539, 4.618, 2.721], [-1.539, 1.539, 2.721], [-4.618, 4.618, 2.721], [-4.618, 7.696, 2.721], [-7.696, 4.618, 2.721], [-1.539, 6.157, 3.81], [-4.618, 3.079, 3.81], [1.539, 6.157, 3.81], [-1.539, 3.079, 3.81], [-4.618, 6.157, 3.81], [-7.696, 3.079, 3.81], [1.539, 3.079, 3.81], [0.001, 3.07, 4.898], [0.003, 6.156, 4.899], [-6.157, 6.157, 4.901], [-0.002, -0.004, 4.903], [-3.081, 3.08, 4.899], [-3.08, 6.165, 4.898], [-6.156, 3.082, 4.903], [-3.087, 4.625, 5.979], [0.008, 4.61, 5.979], [-3.079, 1.539, 5.987], [-0.005, 1.53, 5.994], [-3.074, 7.705, 5.994], [-6.166, 4.622, 5.996], [-6.148, 7.691, 5.996], [-1.539, 4.618, 7.047], [-4.61, 1.541, 7.084], [-1.548, 1.537, 7.084], [-4.624, 4.65, 7.078], [1.545, 4.584, 7.078], [-4.607, 7.7, 7.092], [-7.708, 4.612, 7.092], [-1.534, 6.139, 8.147], [-1.546, 3.096, 8.147], [-4.626, 3.101, 8.15], [1.546, 6.134, 8.151], [-4.608, 6.19, 8.188], [1.528, 3.044, 8.188], [-7.696, 3.078, 8.212], [-3.09, 3.247, 9.23], [0.01, 5.992, 9.232], [-6.144, 3.14, 9.291], [-6.169, 9.173, 9.29], [-6.158, 6.155, 9.31], [-3.058, 6.15, 9.302], [-0.022, 3.082, 9.303], [-3.082, 1.543, 10.751], [-0.491, 1.484, 10.975], [-2.594, 7.744, 10.974], [-6.637, 7.682, 11.004], [-5.676, 4.631, 11.005], [-2.882, 4.656, 11.068], [-0.197, 4.577, 11.064], [-7.697, 3.081, 11.742], [-1.542, 4.609, 13.358], [-5.568, 3.422, 13.366], [2.482, 5.818, 13.361], [-4.183, 6.616, 13.424], [1.098, 2.611, 13.428], [-3.085, 1.537, 13.677], [-3.614, 4.125, 14.988], [0.524, 5.103, 14.99], [-7.696, 3.078, 14.926], [-5.409, 2.304, 15.918], [-1.297, 3.322, 15.837], [-6.383, 7.424, 15.768], [-1.796, 5.896, 15.829], [-0.748, 0.75, 15.924], [-5.932, 4.857, 15.839], [-4.113, 6.637, 16.721], [-3.077, 1.527, 16.772], [1.02, 2.6, 16.716], [-7.702, 3.089, 18.29], [-3.601, 4.095, 18.347], [0.517, 5.119, 18.352], [-2.054, 7.122, 18.339], [-1.02, 2.08, 18.356], [-6.176, 6.182, 18.32], [-4.12, 6.682, 19.888], [-3.102, 1.538, 19.93], [1.048, 2.546, 19.949], [-5.863, 4.877, 20.813], [-1.833, 5.873, 20.838], [-0.788, 0.769, 20.801], [-5.416, 2.293, 20.818], [-1.274, 3.32, 20.818], [-6.406, 7.45, 20.841], [-7.726, 3.15, 21.727], [-3.565, 4.016, 21.766], [0.5, 5.135, 21.692]]}}, {"contact_face": "(11-21)", "contact_strains_percent": [3.6, -5.7], "area_angstrom2": 47.4, "formula": "C45La6Pt29Si50", "electron_barrier_eV": 0.74, "hole_barrier_eV": 1.48, "interface_energy_J_per_m2": 0.76, "rough_electron_barriers_at_the_semiconductors_upper_and_lower_faces_from_the_field_in_its_middle_eV": [0.8, 0.68], "k_mesh": [4, 4, 1], "largest_force_eV_per_angstrom": 0.093, "relaxation_settled": true, "thickest_mixed_layer_angstrom": 0.0, "contact_atoms": 35, "contact_atoms_over_3.6_angstrom_from_the_semiconductors": 25, "structure_from_the_learned_potential": {"lattice_angstrom": [[3.079, 6.157, 0.0], [-6.157, 3.079, 0.0], [2.117, 1.099, 35.538]], "species": ["Pt", "Pt", "La", "Pt", "Pt", "Pt", "La", "Pt", "Pt", "Pt", "Pt", "Si", "Si", "Si", "Si", "Si", "C", "C", "C", "C", "C", "Si", "Si", "Si", "Si", "Si", "C", "C", "C", "C", "C", "Si", "Si", "Si", "Si", "Si", "C", "C", "C", "C", "C", "Si", "Si", "Si", "Si", "Si", "C", "C", "C", "C", "C", "Si", "Si", "Si", "Si", "Si", "C", "C", "C", "C", "C", "Si", "Si", "Si", "Si", "Si", "C", "C", "C", "C", "C", "Si", "Si", "Si", "Si", "Si", "C", "C", "C", "C", "C", "Si", "Si", "Si", "Si", "Si", "C", "C", "C", "C", "C", "Si", "Si", "Si", "Si", "Si", "C", "C", "C", "C", "C", "Si", "Si", "Si", "Si", "Si", "Pt", "Pt", "Pt", "Pt", "La", "Pt", "Pt", "Pt", "Pt", "Pt", "La", "Pt", "La", "Pt", "Pt", "Pt", "Pt", "Pt", "La", "Pt", "Pt", "Pt", "Pt", "Pt"], "cartesian_positions_angstrom": [[-4.04, 4.054, -14.978], [-0.852, 5.149, -14.858], [2.069, 6.327, -14.782], [-1.031, 7.72, -14.63], [0.672, 3.111, -14.612], [-1.901, 2.926, -13.814], [-2.997, 5.772, -12.872], [-0.121, 4.582, -12.142], [0.084, 1.842, -12.119], [-0.046, 7.468, -12.119], [-3.037, 8.378, -11.874], [-1.548, 1.526, -10.419], [1.455, 4.666, -10.394], [-4.487, 4.61, -10.371], [-1.654, 4.598, -10.343], [-1.461, 7.684, -10.335], [1.547, 3.103, -9.285], [-1.549, 3.057, -9.27], [1.527, 6.174, -9.258], [-4.591, 3.078, -9.253], [-1.557, 6.154, -9.242], [0.003, 3.078, -8.194], [-6.156, 3.083, -8.181], [-0.005, 6.16, -8.167], [-3.09, 6.174, -8.164], [-3.068, 3.073, -8.156], [0.003, 1.544, -7.092], [-0.001, 4.614, -7.09], [-3.078, 4.624, -7.08], [-3.08, 7.708, -7.078], [-0.002, 7.696, -7.072], [1.537, 4.619, -5.992], [-4.618, 4.62, -5.992], [-1.538, 4.619, -5.991], [-1.536, 1.539, -5.991], [-1.541, 7.7, -5.986], [-4.619, 3.083, -4.899], [1.539, 3.08, -4.901], [1.539, 6.158, -4.901], [-1.539, 3.079, -4.902], [-1.54, 6.158, -4.9], [0.0, 6.157, -3.81], [-3.079, 3.079, -3.81], [-3.079, 6.157, -3.81], [0.0, 0.0, -3.81], [0.0, 3.079, -3.81], [-3.079, 1.539, -2.721], [-3.079, 4.618, -2.721], [-3.079, 7.696, -2.721], [0.0, 1.539, -2.721], [0.0, 4.618, -2.721], [1.539, 4.618, -1.633], [-1.539, 1.539, -1.633], [-1.539, 4.618, -1.633], [-1.539, 7.696, -1.633], [-4.618, 4.618, -1.633], [1.539, 6.157, -0.544], [-1.539, 3.079, -0.544], [-1.539, 6.157, -0.544], [-4.618, 3.079, -0.544], [1.539, 3.079, -0.544], [-3.079, 6.157, 0.544], [0.0, 0.0, 0.544], [0.0, 3.079, 0.544], [0.0, 6.157, 0.544], [-3.079, 3.079, 0.544], [-3.079, 7.696, 1.633], [0.0, 1.539, 1.633], [0.0, 4.618, 1.633], [-3.079, 1.539, 1.633], [-3.079, 4.618, 1.633], [-1.539, 4.618, 2.721], [-1.539, 7.696, 2.721], [-4.618, 4.618, 2.721], [1.539, 4.618, 2.721], [-1.539, 1.539, 2.721], [-1.539, 6.157, 3.81], [-4.618, 3.079, 3.81], [1.539, 3.079, 3.81], [1.539, 6.157, 3.81], [-1.539, 3.079, 3.81], [0.0, 3.078, 4.899], [0.001, 6.157, 4.903], [-3.08, 3.077, 4.903], [-3.078, 6.152, 4.898], [0.001, -0.0, 4.9], [-3.072, 7.692, 5.983], [0.001, 4.616, 5.989], [0.002, 1.541, 5.992], [-3.088, 4.615, 5.994], [-3.077, 1.538, 6.0], [1.551, 4.602, 7.067], [-1.546, 4.622, 7.073], [-1.542, 7.692, 7.087], [-1.53, 1.546, 7.086], [-4.627, 4.611, 7.094], [1.576, 6.144, 8.139], [-1.559, 6.155, 8.168], [-1.547, 3.097, 8.169], [-4.616, 6.151, 8.171], [-4.629, 3.069, 8.191], [0.029, 6.124, 9.198], [0.002, 3.176, 9.276], [-3.088, 3.119, 9.29], [-3.08, 9.12, 9.311], [-3.097, 6.122, 9.32], [-2.834, 1.543, 10.941], [-0.085, 1.525, 10.96], [-3.206, 4.606, 11.107], [-3.076, 7.61, 11.093], [-0.128, 4.868, 11.876], [-4.46, 2.63, 12.822], [-2.292, 6.284, 13.512], [0.748, 7.298, 13.624], [-2.198, 3.7, 13.678], [2.313, 5.252, 13.714], [0.899, 2.035, 13.98], [-0.198, 5.14, 14.939], [-1.153, 7.968, 16.048], [-2.694, 4.964, 16.042], [1.91, 6.501, 16.086], [-1.136, 2.917, 16.086], [1.901, 3.934, 16.09], [-5.198, 4.774, 17.212], [0.021, 4.614, 18.373], [-1.507, 1.57, 18.436], [-3.147, 6.168, 18.413], [-2.988, 8.746, 18.46], [-3.164, 3.555, 18.413], [-0.936, 7.489, 19.598]]}, "structure_relaxed_in_r2scan": {"lattice_angstrom": [[3.079, 6.157, 0.0], [-6.157, 3.079, 0.0], [2.102, 1.108, 35.521]], "species": ["Pt", "Pt", "La", "Pt", "Pt", "Pt", "La", "Pt", "Pt", "Pt", "Pt", "Si", "Si", "Si", "Si", "Si", "C", "C", "C", "C", "C", "Si", "Si", "Si", "Si", "Si", "C", "C", "C", "C", "C", "Si", "Si", "Si", "Si", "Si", "C", "C", "C", "C", "C", "Si", "Si", "Si", "Si", "Si", "C", "C", "C", "C", "C", "Si", "Si", "Si", "Si", "Si", "C", "C", "C", "C", "C", "Si", "Si", "Si", "Si", "Si", "C", "C", "C", "C", "C", "Si", "Si", "Si", "Si", "Si", "C", "C", "C", "C", "C", "Si", "Si", "Si", "Si", "Si", "C", "C", "C", "C", "C", "Si", "Si", "Si", "Si", "Si", "C", "C", "C", "C", "C", "Si", "Si", "Si", "Si", "Si", "Pt", "Pt", "Pt", "Pt", "La", "Pt", "Pt", "Pt", "Pt", "Pt", "La", "Pt", "La", "Pt", "Pt", "Pt", "Pt", "Pt", "La", "Pt", "Pt", "Pt", "Pt", "Pt"], "cartesian_positions_angstrom": [[-4.039, 4.057, -14.966], [-0.865, 5.141, -14.854], [2.104, 6.302, -14.842], [-0.953, 7.715, -14.646], [0.69, 3.128, -14.589], [-1.876, 2.936, -13.836], [-2.995, 5.82, -12.892], [-0.146, 4.586, -12.152], [0.066, 1.88, -12.113], [-0.032, 7.509, -12.116], [-3.038, 8.441, -11.837], [-1.551, 1.515, -10.396], [1.443, 4.656, -10.396], [-4.489, 4.606, -10.362], [-1.664, 4.599, -10.328], [-1.45, 7.664, -10.326], [1.542, 3.1, -9.283], [-1.549, 3.052, -9.264], [1.527, 6.164, -9.249], [-4.592, 3.068, -9.25], [-1.557, 6.149, -9.23], [0.0, 3.072, -8.192], [-6.158, 3.074, -8.179], [-0.006, 6.157, -8.156], [-3.093, 6.176, -8.16], [-3.068, 3.066, -8.149], [0.003, 1.538, -7.091], [-0.002, 4.61, -7.086], [-3.082, 4.621, -7.081], [-3.08, 7.705, -7.071], [-0.003, 7.692, -7.064], [1.536, 4.618, -5.99], [-4.62, 4.617, -5.992], [-1.54, 4.618, -5.991], [-1.535, 1.537, -5.99], [-1.542, 7.698, -5.982], [-4.619, 3.08, -4.898], [1.539, 3.078, -4.902], [1.539, 6.156, -4.9], [-1.538, 3.078, -4.902], [-1.54, 6.156, -4.899], [0.0, 6.157, -3.81], [-3.079, 3.079, -3.81], [-3.079, 6.157, -3.81], [0.0, 0.0, -3.81], [0.0, 3.079, -3.81], [-3.079, 1.539, -2.721], [-3.079, 4.618, -2.721], [-3.079, 7.696, -2.721], [0.0, 1.539, -2.721], [0.0, 4.618, -2.721], [1.539, 4.618, -1.633], [-1.539, 1.539, -1.633], [-1.539, 4.618, -1.633], [-1.539, 7.696, -1.633], [-4.618, 4.618, -1.633], [1.539, 6.157, -0.544], [-1.539, 3.079, -0.544], [-1.539, 6.157, -0.544], [-4.618, 3.079, -0.544], [1.539, 3.079, -0.544], [-3.079, 6.157, 0.544], [0.0, 0.0, 0.544], [0.0, 3.079, 0.544], [0.0, 6.157, 0.544], [-3.079, 3.079, 0.544], [-3.079, 7.696, 1.633], [0.0, 1.539, 1.633], [0.0, 4.618, 1.633], [-3.079, 1.539, 1.633], [-3.079, 4.618, 1.633], [-1.539, 4.618, 2.721], [-1.539, 7.696, 2.721], [-4.618, 4.618, 2.721], [1.539, 4.618, 2.721], [-1.539, 1.539, 2.721], [-1.539, 6.157, 3.81], [-4.618, 3.079, 3.81], [1.539, 3.079, 3.81], [1.539, 6.157, 3.81], [-1.539, 3.079, 3.81], [0.001, 3.079, 4.9], [0.001, 6.158, 4.903], [-3.081, 3.077, 4.903], [-3.079, 6.153, 4.897], [0.001, 0.001, 4.899], [-3.068, 7.693, 5.978], [0.002, 4.618, 5.99], [0.001, 1.542, 5.988], [-3.092, 4.614, 5.988], [-3.075, 1.538, 6.0], [1.559, 4.604, 7.064], [-1.552, 4.623, 7.066], [-1.541, 7.691, 7.085], [-1.528, 1.544, 7.088], [-4.631, 4.618, 7.094], [1.575, 6.145, 8.143], [-1.56, 6.152, 8.163], [-1.544, 3.097, 8.159], [-4.609, 6.153, 8.175], [-4.628, 3.074, 8.193], [0.019, 6.085, 9.192], [-0.0, 3.245, 9.265], [-3.075, 3.107, 9.265], [-3.082, 9.123, 9.3], [-3.088, 6.124, 9.316], [-2.858, 1.54, 10.928], [-0.15, 1.542, 10.945], [-3.149, 4.564, 11.101], [-3.072, 7.632, 11.098], [-0.088, 4.877, 11.9], [-4.451, 2.609, 12.833], [-2.271, 6.309, 13.524], [0.756, 7.318, 13.636], [-2.201, 3.72, 13.666], [2.308, 5.259, 13.716], [0.901, 2.022, 13.984], [-0.193, 5.13, 14.928], [-1.165, 7.972, 16.044], [-2.675, 4.995, 16.027], [1.857, 6.503, 16.096], [-1.15, 2.921, 16.093], [1.893, 3.944, 16.105], [-5.2, 4.748, 17.169], [0.013, 4.617, 18.359], [-1.496, 1.568, 18.449], [-3.174, 6.154, 18.426], [-3.016, 8.718, 18.405], [-3.123, 3.549, 18.331], [-0.946, 7.522, 19.605]]}}], "notes_on_the_results": {"notes": ["the search could add or remove atoms at the chemical potentials given, as if from a reservoir, and the interface energy includes what that gained; had the two crystals been their only source, with pure elements left over, the same cells would give 1.20 J/m², or less if those elements reacted in turn"]}, "run_times": ["structure search with the learned potential PET-MAD, 2 runs (130 to 190 atoms): 665 to 1,120 s each on 16 vCPUs (AMD EPYC).", "r²SCAN relaxation in our DFT code, 2 runs (130 to 190 atoms): 82 to 176 s each on 16 vCPUs (AMD EPYC).", "r²SCAN single point in our DFT code (190 atoms): 760 s on 16 vCPUs (AMD EPYC).", "r²SCAN single point in our DFT code (130 atoms): 88 s on 16 vCPUs (AMD EPYC)."]}